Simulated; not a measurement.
{"film": "amorphous TiO₂", "gas": "N₂", "method": "Plane-wave PAW DFT in VASP 6.6.1, at Γ, in fixed periodic cells with one neutral molecule or atom of the gas. The learned potential PET-MAD-S 1.6, with D3, proposed the sites and paths, and chose the optimiser's steps. Any structure here was then relaxed on r²SCAN+rVV10's own forces, with a cutoff of 400 eV and VASP's standard PAW datasets for most non-metals. Those settings also gave the vibrations, and leave multiple bonds such as N₂'s about 1% too long. Energies are single points at those structures, with more accurate datasets and a cutoff of 600 eV, in r²SCAN+rVV10, rev-vdW-DF2, PBE0-D3(BJ) and r²SCAN. The last lacks long-range dispersion, and any of them may prefer another site or path than the first's. Spin is assumed to be absent. Energies have no zero-point or thermal term, unless they say so.", "cells": "The film is modelled by 6 periodic cells, with no surface, which were chosen from 8 for a low energy and a wide gap. First the learned potential PET-MAD-S 1.6 quenched them from the melt at a median of about 50 K/ps, with springs to keep hot anions from pairing. r²SCAN, in an earlier build of our DFT code, then aged each by keeping whichever of over 100 local disturbances lowered it, and r²SCAN+rVV10 relaxed it to zero stress. This case tried 5 of them, with their atoms relaxed again in VASP.", "check_against_measurements": "This case has no verdict of its own. r²SCAN+rVV10's medians, with zero-point energy, were compared with measurements by marks that were set beforehand. Plain, melt-quenched amorphous SiO₂ passes, against silica glass. For He, Ne, H₂, O₂, Ar and N₂ the barriers to diffusion are off by 0.11 eV (14%) on average, and the permeabilities, at 200 to 1,000 °C, by a factor of 5. With Kr too, the permeabilities' activation energies are off by 0.16 eV (19%). Ar's barriers are too high, and O₂'s and N₂'s too low. SiO₂ of ordinary density that was built by bond switching is too open: its permeabilities are about 30 times too high, and their activation energies just miss their mark of 25%. A looser set of four barriers to diffusion, whose real films may differ from these cells, is off by 44%, and misses its mark of 35%. He's in amorphous ZrSiO₄ is within 1%, and water's is too low by under 10% in SiO₂ and by about a quarter in porous SiCOH, but H₂'s in hydrogenated carbon is six times too high. Against membranes that probably have pores or defects, with no mark, the activation energies of He and H₂ in SiC:H are six to eight times too high, and in the most methylated SiCOH, He's is about 20% too high and CO₂'s a third of the measured one. So a deposited film may pass a gas far more easily than these cells do.", "known_errors": "These are of the barrier to permeation in r²SCAN+rVV10, with percentages of the values' mean size. A case's cells scatter by 0.42 eV (37%) on average, as a standard deviation, so a median of five is itself rough. In cells of 22 films, nearly all of light elements, eight k-points or single points in a second code (our DFT code) each moved it by under 0.01 eV (under 1%) on average. Relaxing at the final settings moved it by 0.02 eV (1%), mostly through one cell that fell by a fifth. In the learned potential, eight copies of the cell with one molecule lowered it by 0.04 eV (3%) on average, and by up to 0.12 eV, in the 20 that converged. A harder search from another seed gave the same value, to 0.03 eV, in 24 of 28 cells, a lower one in two, a higher one in one, and no path in one. ", "film_alone": {"atoms_in_a_cell": {"O": 72, "Ti": 36}, "density_g_per_cm3": 3.84, "median_gap_at_Γ_eV": {"r²SCAN+rVV10": 3.0, "rev-vdW-DF2": 2.62, "PBE0-D3(BJ)": 4.96, "r²SCAN": 2.99}}, "definitions": "A cell's path is the lowest that was found on which the gas can go on without end, in any one direction, through the periodic film. A window is a narrow place between two voids, and a top is a maximum of the energy along a path. The barrier to permeation is the highest top's energy minus the free gas's, and is negative where the whole path lies below that. The barrier to diffusion is that top's energy minus the cell's lowest site's, for a gas that has come to equilibrium among the sites. The gas has to stay whole, with no new covalent bond, though it may bind to a metal's ion, and H₂O, NH₃, HF and H₂ to any cation. Nothing here includes pinholes, cracks, grain boundaries, pores wider than a cell or transport after a reaction, any of which can carry far more in a real film. The potential searched the windows, dropping any hop in which the gas reacts, and it alone shows that a path joins up. DFT converged those of its tops that could be the highest, and their rivals, and then relaxed to both sides of the highest. A ring is a loop of the film's bonds at that top. The gas is followed in straight lines from the top to the minima on both sides, and may cross the smallest ring well before or after the top, which counts only if that ring is still whole. A larger ring is also named if one was found around the gas at the top. A top's lowest vibration is taken for the one along the path, and is left out. The gas's vibrations are harmonic, with the film held. One whose force constant is negative or under 0.05 eV/Å² is listed as soft, and is raised to that wherever it's used. The film's strain energy is that of its atoms as they stand, with the gas taken away, minus the relaxed film's. Two of the film's atoms count as bonded up to 0.33 Å beyond their covalent radii's sum, but not a metal to a metal, Si or Ge, nor two cations that only share an edge. A bond is listed as broken or made only if their distance also changes by more than 0.5 Å.", "cells_with_a_value": 5, "doubts": ["Some of these results are doubtful; see the notes after them."], "median_barrier_to_permeation_eV": {"r²SCAN+rVV10": 3.95, "rev-vdW-DF2": 3.92, "PBE0-D3(BJ)": 4.01, "r²SCAN": 4.34}, "methods_with_dispersion_agree_on_that": {"on_the_sign": true, "spread_eV": 0.09, "as_a_percent_of_r²SCAN+rVV10's": 2}, "median_barrier_to_diffusion_eV": {"r²SCAN+rVV10": 2.84, "rev-vdW-DF2": 2.79, "PBE0-D3(BJ)": 2.83, "r²SCAN": 2.82}, "r²SCAN+rVV10's_medians_with_the_gas's_zero-point_energy_eV": {"permeation": 4.05, "diffusion": 2.84}, "rough_permeability": {"about": "By transition-state theory at each cell's highest top alone: (kT/h) × (q_top/q_gas) × exp(−E/kT) × L²/(3V) ÷ RT. E is the barrier to permeation with no zero-point energy, L the path's repeat and V the cell's volume. q_top is the partition function of the gas's vibrations there, less the lowest, and q_gas the free ideal gas's in a unit volume, both from the bottoms of their wells. Every method takes r²SCAN+rVV10's vibrations. For a dilute gas, the flux through a film is this times the difference in pressure, divided by the thickness. It leaves out other paths and tops, tunnelling, the film's own motion and any change in the film on heating. It's therefore uncertain by a power of ten at best, and by many where the barrier is high, the film is cold or the cells differ.", "median_log10_of_mol_per_m_s_Pa": {"25 °C": {"r²SCAN+rVV10": -84.0, "rev-vdW-DF2": -83.4, "PBE0-D3(BJ)": -84.4, "r²SCAN": -90.4}, "200 °C": {"r²SCAN+rVV10": -58.9, "rev-vdW-DF2": -58.5, "PBE0-D3(BJ)": -59.0, "r²SCAN": -62.8}, "400 °C": {"r²SCAN+rVV10": -46.1, "rev-vdW-DF2": -45.8, "PBE0-D3(BJ)": -46.1, "r²SCAN": -48.8}}, "r²SCAN+rVV10's_in_each_cell": {"25 °C": [-89.4, -70.9, -84.0, -79.0, -84.5], "200 °C": [-62.1, -50.5, -58.9, -55.6, -59.1], "400 °C": [-48.2, -40.1, -46.1, -43.7, -46.1]}}, "by_cell": {"cell 1": {"search": "The potential tried 70 windows and relaxed 135 hops among 75 sites, in 78,861 force calls. The path repeats after 15.4 Å. DFT was run at 2 of its 15 tops, and at 9 of rival paths. It found a dip beside the highest, and so searched on beyond that.", "highest_top": {"energy_above_the_free_gas_eV": {"r²SCAN+rVV10": 4.32, "rev-vdW-DF2": 4.28, "PBE0-D3(BJ)": 4.56, "r²SCAN": 4.7}, "r²SCAN+rVV10": {"it_is": "a converged saddle", "zero-point_energy_above_the_free_gas's_eV": 0.07, "gas's_wavenumbers_per_cm": [230, 300, 350, 430, 2310], "gas's_bonds_Å": [1.123], "nearest_contacts_Å": "N···O 2.17, N···Ti 2.17, N···O 2.21, N···Ti 2.26, N···O 2.49, N···O 2.49", "gas's_Bader_charge": -0.17, "from_its_centre_to_the_untouched_film's_nearest_atom_Å": 1.57, "film's_largest_move_Å": "Ti 1.02", "film's_strain_energy_eV": 2.17, "part_of_that_which_stays_once_the_film_is_relaxed_without_the_gas_eV": 0.03, "film's_bonds_changed": {"broken": {"Ti–O": 4}, "made": {"Ti–O": 5}}, "gas's_atoms_from_its_centre_Å": "N 0.52 0.01 -0.22; N -0.52 -0.01 0.22", "film's_atoms_within_4_Å_of_that_centre": "O -0.13 1.29 -1.85; O 0.31 -2.38 0.45; Ti 0.71 -0.31 -2.36; O -0.61 0.55 2.34; Ti -0.63 -1.56 1.86; Ti -0.43 2.18 1.65; O -0.77 -1.47 -2.32; O 1.04 2.64 0.34; O -2.39 -1.45 1.00; O 2.95 -0.02 0.29; O -1.74 2.60 0.29; O -3.02 0.69 -1.04; O 2.15 1.08 2.22; Ti -1.55 2.38 -1.66; O 1.51 -2.18 -2.03; O 1.28 -1.46 2.75; Ti 0.18 -3.20 -1.12; Ti 2.81 -0.79 1.97; Ti -3.54 -0.08 0.51; Ti 2.94 2.03 0.50; O 2.69 -0.01 -2.55"}}, "barrier_to_diffusion_eV": {"r²SCAN+rVV10": 3.55, "rev-vdW-DF2": 3.31, "PBE0-D3(BJ)": 3.78, "r²SCAN": 3.56}, "the_step_across_that_top_in_r²SCAN+rVV10": {"gas's_move_Å": 0.3, "film's_largest_move_Å": 0.2, "top_above_the_minima_on_its_two_sides,_at_the_relaxations'_settings_eV": [0.46, 0.71]}}, "cell 2": {"search": "The potential tried 73 windows and relaxed 103 hops among 55 sites, in 62,659 force calls. The path repeats after 11.0 Å. DFT was run at 1 of its 4 tops, and at 7 of rival paths.", "highest_top": {"energy_above_the_free_gas_eV": {"r²SCAN+rVV10": 3.2, "rev-vdW-DF2": 3.26, "PBE0-D3(BJ)": 3.41, "r²SCAN": 3.57}, "r²SCAN+rVV10": {"it_is": "a converged saddle", "zero-point_energy_above_the_free_gas's_eV": 0.07, "gas's_wavenumbers_per_cm": [260, 310, 350, 370, 2330], "gas's_bonds_Å": [1.125], "nearest_contacts_Å": "N···O 2.25, N···O 2.39, N···O 2.40, N···O 2.40, N···Ti 2.53, N···O 2.59", "gas's_Bader_charge": -0.1, "from_its_centre_to_the_untouched_film's_nearest_atom_Å": 1.59, "film's_largest_move_Å": "O 0.82", "film's_strain_energy_eV": 1.5, "film's_bonds_changed": {"broken": {"Ti–O": 2}, "made": {"Ti–O": 2}}, "gas's_atoms_from_its_centre_Å": "N -0.06 0.53 0.19; N 0.06 -0.53 -0.19", "film's_atoms_within_4_Å_of_that_centre": "O -2.24 -0.64 0.45; O 2.20 -0.39 -0.89; O 0.62 -0.22 2.36; Ti -1.21 -1.01 1.95; O 0.25 1.84 -1.79; Ti -2.31 0.11 -1.14; Ti 1.99 1.45 -1.27; O -1.02 -0.23 -2.59; O 2.21 1.53 0.92; O -2.42 1.91 -0.77; O -0.64 -2.66 1.81; Ti 2.73 0.07 1.92; O 2.75 -1.77 1.35; O 2.01 0.77 -3.08; Ti 0.20 0.94 -3.69; Ti 3.46 -1.58 -0.59; O -1.89 2.75 1.95; O -2.83 -1.78 -1.95"}}, "barrier_to_diffusion_eV": {"r²SCAN+rVV10": 2.88, "rev-vdW-DF2": 2.79, "PBE0-D3(BJ)": 3.1, "r²SCAN": 2.89}, "the_step_across_that_top_in_r²SCAN+rVV10": {"gas's_move_Å": 4.9, "film's_largest_move_Å": 0.4, "smallest_ring_found_that_the_gas_passes_through": "Ti₅O₅", "top_above_the_minima_on_its_two_sides,_at_the_relaxations'_settings_eV": [1.62, 2.71]}}, "cell 3": {"search": "The potential tried 70 windows and relaxed 140 hops among 78 sites, in 84,785 force calls. The path repeats after 11.0 Å. DFT was run at 5 of its 20 tops, and at 5 of rival paths.", "highest_top": {"energy_above_the_free_gas_eV": {"r²SCAN+rVV10": 3.95, "rev-vdW-DF2": 3.92, "PBE0-D3(BJ)": 4.21, "r²SCAN": 4.34}, "r²SCAN+rVV10": {"it_is": "a converged saddle", "zero-point_energy_above_the_free_gas's_eV": 0.09, "gas's_wavenumbers_per_cm": [270, 390, 430, 480, 2420], "gas's_bonds_Å": [1.114], "nearest_contacts_Å": "N···Ti 2.09, N···Ti 2.16, N···O 2.16, N···O 2.20, N···O 2.22, N···O 2.31", "gas's_Bader_charge": -0.18, "from_its_centre_to_the_untouched_film's_nearest_atom_Å": 1.52, "film's_largest_move_Å": "O 0.94", "film's_strain_energy_eV": 2.43, "film's_bonds_changed": {"broken": {"Ti–O": 1}, "made": {"Ti–O": 3}}, "gas's_atoms_from_its_centre_Å": "N 0.27 0.20 0.45; N -0.27 -0.20 -0.45", "film's_atoms_within_4_Å_of_that_centre": "O -1.23 -2.10 0.10; O 2.15 1.17 -0.01; O -0.97 1.03 2.09; O 1.05 0.10 -2.32; Ti 0.94 1.79 1.62; Ti -2.05 -1.12 -1.24; O -1.98 1.07 -1.45; O 1.94 -1.93 0.60; Ti 0.39 -2.86 0.59; O 0.37 3.16 0.68; Ti -0.68 1.11 -3.04; O 0.90 -0.39 3.24; O -1.41 -0.62 -3.10; Ti 2.68 1.01 -1.97; Ti -0.96 -0.63 3.28; O 0.09 -2.62 2.43; O -2.59 2.48 0.78; Ti -2.14 2.83 -0.95; O -3.66 -0.83 -0.58; Ti 1.59 -1.56 -3.09; O -0.71 2.93 -2.39; O -2.46 -1.50 2.68"}}, "barrier_to_diffusion_eV": {"r²SCAN+rVV10": 2.73, "rev-vdW-DF2": 2.62, "PBE0-D3(BJ)": 2.83, "r²SCAN": 2.72}, "the_step_across_that_top_in_r²SCAN+rVV10": {"gas's_move_Å": 2.2, "film's_largest_move_Å": 1.6, "smallest_ring_found_that_the_gas_passes_through": "Ti₆O₆", "top_above_the_minima_on_its_two_sides,_at_the_relaxations'_settings_eV": [0.58, 0.36]}}, "cell 4": {"search": "The potential tried 72 windows and relaxed 123 hops among 69 sites, in 78,332 force calls. The path repeats after 10.8 Å. DFT was run at 5 of its 20 tops, and at 11 of rival paths. It found a dip beside the highest, and so searched on beyond that.", "highest_top": {"energy_above_the_free_gas_eV": {"r²SCAN+rVV10": 3.67, "rev-vdW-DF2": 3.79, "PBE0-D3(BJ)": 3.75, "r²SCAN": 4.04}, "r²SCAN+rVV10": {"it_is": "a converged saddle", "zero-point_energy_above_the_free_gas's_eV": 0.08, "gas's_wavenumbers_per_cm": [260, 320, 350, 390, 2410], "gas's_bonds_Å": [1.116], "nearest_contacts_Å": "N···Ti 2.21, N···O 2.22, N···Ti 2.30, N···O 2.31, N···O 2.37, N···O 2.53", "gas's_Bader_charge": -0.15, "from_its_centre_to_the_untouched_film's_nearest_atom_Å": 1.51, "film's_largest_move_Å": "O 1.01", "film's_strain_energy_eV": 2.42, "film's_bonds_changed": {"broken": {"Ti–O": 4}, "made": {"Ti–O": 5}}, "gas's_atoms_from_its_centre_Å": "N -0.25 0.50 -0.03; N 0.25 -0.50 0.03", "film's_atoms_within_4_Å_of_that_centre": "O 0.68 -0.88 -2.12; O 1.95 0.28 1.38; O -1.82 0.17 1.72; Ti -2.32 1.23 0.20; Ti 0.33 -2.59 -0.93; Ti 0.58 0.12 2.72; O -0.20 -1.50 2.42; O -2.25 0.91 -1.52; O -1.05 -2.77 0.30; O 0.17 1.91 2.41; O 1.35 2.77 -0.15; Ti 2.68 1.58 0.30; Ti -0.14 0.59 -3.08; Ti -2.03 -1.73 1.86; O -0.29 2.34 -2.34; O -1.58 2.91 0.45; O 2.96 0.59 -1.46; O 2.28 -2.27 -0.96; Ti 2.58 -0.99 -2.30"}}, "barrier_to_diffusion_eV": {"r²SCAN+rVV10": 2.61, "rev-vdW-DF2": 2.56, "PBE0-D3(BJ)": 2.68, "r²SCAN": 2.61}, "the_step_across_that_top_in_r²SCAN+rVV10": {"gas's_move_Å": 3.5, "film's_largest_move_Å": 2.2, "smallest_ring_found_that_the_gas_passes_through": "Ti₅O₅", "larger_ring_found_around_the_gas_at_the_top": "Ti₇O₇", "top_above_the_minima_on_its_two_sides,_at_the_relaxations'_settings_eV": [2.52, 0.48]}}, "cell 5": {"search": "The potential tried 72 windows and relaxed 137 hops among 53 sites, in 73,908 force calls. The path repeats after 10.6 Å. DFT was run at 3 of its 17 tops, and at 6 of rival paths.", "highest_top": {"energy_above_the_free_gas_eV": {"r²SCAN+rVV10": 4.01, "rev-vdW-DF2": 4.11, "PBE0-D3(BJ)": 4.01, "r²SCAN": 4.36}, "r²SCAN+rVV10": {"it_is": "a converged saddle", "zero-point_energy_above_the_free_gas's_eV": 0.07, "gas's_wavenumbers_per_cm": [190, 250, 380, 470, 2320], "gas's_bonds_Å": [1.125], "nearest_contacts_Å": "N···O 2.07, N···Ti 2.16, N···O 2.26, N···O 2.32, N···Ti 2.36, N···O 2.45", "gas's_Bader_charge": -0.12, "from_its_centre_to_the_untouched_film's_nearest_atom_Å": 0.75, "film's_largest_move_Å": "O 1.67", "film's_strain_energy_eV": 2.33, "part_of_that_which_stays_once_the_film_is_relaxed_without_the_gas_eV": 0.36, "film's_bonds_changed": {"broken": {"Ti–O": 2}, "made": {"Ti–O": 2}}, "gas's_atoms_from_its_centre_Å": "N 0.51 0.18 -0.16; N -0.51 -0.18 0.16", "film's_atoms_within_4_Å_of_that_centre": "O 1.60 -1.07 1.10; Ti -0.06 2.20 -0.67; O -1.86 1.43 -0.68; O -0.86 -2.17 -1.00; Ti -0.07 -1.97 1.64; O 0.88 1.35 -2.28; O 1.10 2.11 1.72; O 0.04 -0.45 2.91; O -1.95 -2.11 1.37; Ti -0.19 -2.27 -2.68; O 1.56 -2.42 -2.03; O 0.83 -3.38 0.84; O 1.70 3.10 -0.70; O -0.41 -0.62 -3.53; O -1.91 2.20 2.13; Ti 3.31 -0.93 1.30; Ti 1.24 1.05 3.30; Ti -2.54 -2.67 -0.40; O -0.63 3.68 0.47; O -3.15 -1.17 -1.71; Ti -3.33 0.64 -1.69; O 3.76 0.47 0.12; O -0.45 3.27 -2.00; Ti -2.92 2.57 0.52"}}, "barrier_to_diffusion_eV": {"r²SCAN+rVV10": 2.84, "rev-vdW-DF2": 2.8, "PBE0-D3(BJ)": 2.79, "r²SCAN": 2.82}, "the_step_across_that_top_in_r²SCAN+rVV10": {"gas's_move_Å": 3.6, "film's_largest_move_Å": 0.8, "smallest_ring_found_that_the_gas_passes_through": "Ti₆O₆", "larger_ring_found_around_the_gas_at_the_top": "Ti₇O₇", "top_above_the_minima_on_its_two_sides,_at_the_relaxations'_settings_eV": [0.78, 1.43]}}}, "notes_on_the_results": {"doubts": ["Across cell 1's highest top the gas's centre moves only 0.3 Å, so there it only turns or shifts, and a lower path may avoid that.", "In r²SCAN+rVV10 the gas stops in a dip beside cell 1's highest top, and the top beyond that dip wasn't found, so the value is only a lower bound for that path.", "In cell 1, r²SCAN+rVV10 failed at 1 of the proposed tops, which the path then had to avoid, so it may be too high.", "The search in cell 1 stopped at its limit, so a lower path is more likely to have been missed there.", "In cell 3, r²SCAN+rVV10 confirmed no saddle at 1 of the path's tops, and slid well aside and below the proposal there, so the value may be too low.", "The search in cell 3 stopped at its limit, so a lower path is more likely to have been missed there.", "The search in cell 4 stopped at its limit, so a lower path is more likely to have been missed there.", "The search in cell 5 stopped at its limit, so a lower path is more likely to have been missed there."]}, "run_times": ["r²SCAN+rVV10 relaxation and vibrations of the free gas, in VASP (2 atoms): 443 s on 16 vCPUs (Intel Xeon).", "single points in r²SCAN+rVV10, then rev-vdW-DF2, then r²SCAN, then PBE0-D3(BJ), in VASP, 16 runs (2 to 110 atoms): 156 to 9,975 s each on 16 vCPUs (AMD EPYC, Intel Xeon).", "r²SCAN+rVV10 relaxation of the film alone, in VASP, 14 runs (108 atoms): 381 to 3,308 s each on 16 vCPUs (AMD EPYC, Intel Xeon).", "the search for sites and paths with the learned potential PET-MAD-S 1.6, 5 runs (110 atoms): 6,511 to 10,894 s each on 16 vCPUs (AMD EPYC, Intel Xeon).", "r²SCAN+rVV10 relaxation of the gas at a site, in VASP, 12 runs (110 atoms): 363 to 1,092 s each on 16 vCPUs (AMD EPYC, Intel Xeon).", "r²SCAN+rVV10 search for the saddle at a top, in VASP, 56 runs (110 atoms): 655 to 12,844 s each on 16 vCPUs (AMD EPYC, Intel Xeon).", "r²SCAN+rVV10 relaxations from both sides of the highest top, in VASP, 5 runs (110 atoms): 2,274 to 6,629 s each on 16 vCPUs (AMD EPYC, Intel Xeon).", "single points in r²SCAN+rVV10, in VASP, 10 runs (108 atoms): 465 to 1,242 s each on 16 vCPUs (AMD EPYC, Intel Xeon).", "r²SCAN+rVV10 vibrations of the gas in the held film, in VASP, 10 runs (110 atoms): 1,236 to 2,580 s each on 16 vCPUs (AMD EPYC, Intel Xeon)."]}